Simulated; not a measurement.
{"formula": "Cu2Au8Al3", "space_group": "Cmmm", "property": "plasma frequency and Fermi velocity", "method": {"name": "r²SCAN", "program": "The DFT code and BoltzTraP2 26.3.1", "known_error": "In our tests on 28 metals, its plasma frequencies missed the measured ones by 13% in the median and were mostly too high, most of all in the magnets Fe and FeSn, at 1.7 and 2.6 times the measured."}, "notes": ["BoltzTraP2 interpolated the bands from 2911 irreducible k-points. The sums over the Fermi surface are at 300 K, without spin–orbit coupling. The plasma frequency is Drude's, unscreened. All electrons are taken to have one mean free path λ, which isn't calculated. Correlations that make electrons heavier are left out."], "structure": {"cell": {"a": 7.878, "b": 12.757, "c": 4.429}, "sites": [["Cu", "4i", 0, 0.2298, 0], ["Au", "4j", 0, 0.1165, 0.5], ["Au", "4j", 0, 0.3416, 0.5], ["Au", "8p", 0.222, 0.3833, 0], ["Al", "2a", 0, 0, 0], ["Al", "4h", 0.2927, 0, 0.5]], "relaxed_in": "r²SCAN", "starting_structure": "a calculated one from the Alexandria database"}, "values": {"plasma_frequency_eV": 6.4, "rms_fermi_velocity_1e5_m_per_s": 9.31, "resistivity_times_mean_free_path_1e-16_ohm_m2": 11.8, "lowest_plasma_frequency_eV": 5.13, "highest_plasma_frequency_eV": 7.43, "resistivity_times_mean_free_path_along_best_axis_1e-16_ohm_m2": 9.29, "resistivity_times_mean_free_path_along_worst_axis_1e-16_ohm_m2": 16.8}, "ground_state": {"method": "r²SCAN", "program": "dft", "energy_above_hull_meV_per_atom": 69, "magnetic_order": "none"}, "notes_on_the_results": {"notes": ["The plasma frequency is 7.43 eV along c, 6.42 along a and 5.13 along b, with a root mean square of 6.40. On their own k-mesh, these sums have 0.31 states per eV and atom at the Fermi level.", "The resistivity times λ is 9.29 × 10⁻¹⁶ Ω m² along c, 11.5 along a and 16.8 along b, with a harmonic mean of 11.8."]}, "run_times": {"this_property": ["r²SCAN single point with band energies, 13 runs (13 atoms, 180 k-points): from 14 s (bands at 72 k-points) to 99 s (bands at 320 k-points) on 16 vCPUs, summing to 7.3 min.", "BoltzTraP2, band interpolation and Boltzmann transport, 5 runs (13 atoms, 9 bands): from 9 s (72 irreducible k-points) to 56 s (2,911 irreducible k-points) on 4 vCPUs (AMD EPYC), summing to 1.8 min.", "Together these used 2.1 vCPU-hours."]}}